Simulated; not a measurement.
{"formula": "InSb", "space_group": "P6_3mc", "property": "point defect", "of": {"defect": "Zn on In's site"}, "method": {"name": "HSE06 supercell at one k-point, with the atoms held where r²SCAN+rVV10 left them after a search in PBEsol, and corrected for its size", "program": "VASP 6.6.1, with our DFT code for the band gap and the permittivities, and pydefect 0.10.1 for the correction", "known_error": "Only two deep acceptors' levels were checked, which were 0.06 and 0.13 eV deeper than measured."}, "notes": ["Only the nearest neighbours are listed, so longer bonds may be left out.", "A shallow level's depth isn't the hybrid's own, since the model takes its mass and permittivity from the study in r²SCAN.", "The remaining notes are on the crystal's structure and ground state.", "A real form can lie above another if it is made at high pressure or temperature. DFT can also misrank two forms, as r²SCAN puts rutile above anatase, and hcp Co above bcc.", "With spin–orbit coupling a gap in r²SCAN+rVV10 is usually too narrow, so it needn't be nearer the real one than the gap without."], "caution": "Some of these results are doubtful; see the notes after them.", "structure": {"cell": {"a": 4.597, "c": 7.575}, "sites": [["In", "2b", "1/3", "2/3", 0], ["Sb", "2b", "1/3", "2/3", 0.3737]], "relaxed_in": "r²SCAN+rVV10", "starting_structure": "a calculated one from the Materials Project"}, "values": {"host_band_gap_eV": 0.37, "stable_charges": [0, -1], "transition_levels": [{"charges": "0/-1", "above_valence_band_eV": 0.03, "below_conduction_band_eV": 0.34, "kind": "shallow acceptor"}]}, "measured": ["Measured on InSb (phase not stated): defect level above the valence band 9.1 meV, or 0.0091 eV (for Zn, 1.5 K, acceptor, infrared absorption).", "Measured on InSb (F-43m): defect level above the valence band 8 meV (for Zn, acceptor).", "Measured on InSb (F-43m): defect level above the valence band 0.18 kcal/mol (for Zn, acceptor).", "Measured on InSb (phase not stated): defect level above the valence band 9.1 meV (for Zn, 1.5 K, acceptor, infrared absorption).", "Measured on InSb (F-43m): defect level above the valence band 10 meV, or 0.01 eV (for Zn, acceptor)."], "ground_state": {"method": "r²SCAN+rVV10", "program": "our DFT code", "energy_above_hull_meV_per_atom": 9, "magnetic_order": "none"}, "notes_on_the_results": {"notes": ["Charges from +1 to −1 were calculated, in a supercell of 48 atoms whose images lie 11.9 Å apart. There, at one mean-value k-point, away from Γ, VASP relaxed six defect structures with PBEsol, and then, with r²SCAN+rVV10, the best at each charge that the defect held. A relaxation stops, often at its first step in the second functional, once it is predicted to gain under 4 meV more in the first or 8 meV in the second, and that gain is counted. One that runs out of steps may have up to 50 meV left. The size correction (after Kumagai and Oba) uses a static permittivity of 14.0 to 15.3 by axis, from our DFT code's perturbation theory with r²SCAN. That functional gives this crystal a direct gap of only 0.14 eV, so the permittivity is a rough one, from a coarse k-mesh that avoids the points of high symmetry.", "VASP then ran HSE06 on two of the defect's structures and on the perfect cell, with the atoms held. Those are the states that were stable in r²SCAN or might become so, and the hybrid hasn't tested any other charge. The valence-band top is the perfect cell's highest level, moved by r²SCAN's step from its k-point to the true top, and the gap of 0.4 eV is HSE06's by our DFT code. Spin–orbit coupling is left out, and may narrow that gap by up to a few tenths of an eV.", "As the Fermi level rises through the gap, the defect's charge goes from 0 to −1. (0/−1) is shallow: no deeper state of its hole was found, and a hydrogen-like model with a calculated band mass of 0.44 free-electron masses binds it by roughly 0.029 eV. No positive state was found to be stable in the gap.", "Counting from the valence-band top, the study from r²SCAN+rVV10's energies, in the same gap, has (0/−1) shallow, about 0.029 eV from the valence-band top by a hydrogen-like model.", "At a charge of −1, it has 4 Sb at 2.63 to 2.66 Å, where In had 4 Sb at 2.82 Å.", "In HSE06 some of the charge is in a band at a charge of 0, so that state is left out.", "These further numbers aren't settled. A state at a charge of 0 isn't counted, since some of the charge is in a band. If it is counted, then by HSE06's own states, at 0 and −1, (0/−1) lies 0.06 eV inside the valence band. The energy of so spread a hole depends on the cell. At its one k-point, the perfect crystal's highest filled level lies 0.32 eV below the valence-band top, and the hole gains up to 0.08 eV by exchange with itself.", "The remaining notes are on the crystal's structure and ground state.", "The crystal lies 9 meV per atom above another structure of this formula, a measured one (COD 9008853) in space group F-43m.", "In r²SCAN+rVV10, a gap as narrow as this crystal's is often half the real one, or less."]}, "run_times": {"this_property": ["Our DFT code, r²SCAN single point, 2 runs (4 atoms): 12 s (75 k-points) and 14 s (320 k-points) on 4 vCPUs (Intel Xeon).", "Our DFT code, r²SCAN single point with band energies, 3 runs (4 atoms, 196 k-points): from 5 s (bands at 4 k-points) to 25 s (bands at 90 k-points) on 4 vCPUs, summing to 43 s.", "Our DFT code, HSE06 single point (4 atoms, 144 k-points): 15 s on 16 vCPUs (AMD EPYC).", "Our DFT code, HSE06 single point with band energies, 2 runs (4 atoms, 144 k-points, bands at 3 k-points): 29 to 39 s each on 16 vCPUs.", "Our DFT code, r²SCAN DFPT permittivity and Born charges with their ground state (4 atoms, 75 k-points): 98 s on 4 vCPUs (AMD EPYC).", "Our DFT code, r²SCAN DFPT Γ-point phonons with their ground state (4 atoms, 75 k-points): 3.7 min on 4 vCPUs (AMD EPYC).", "pydefect, finite-size charge corrections, 6 runs: 2 to 3 s each on 4 vCPUs, summing to 16 s.", "Its runs, timed or not, include those on the perfect crystal, and the semilocal search for the defect's structures."]}}